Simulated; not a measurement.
{"formula": "Y5HfN6", "space_group": "C2/m", "property": "surface energy and work function", "of": {"face": "(0 1 0)", "termination": "Y2N2, with YHfN2 at 1.66 Å beneath it as cut"}, "method": {"name": "r²SCAN on a slab", "program": "dft", "known_error": "In our r²SCAN tests, work functions were 0.2 eV too low on average and up to 0.7 (37 faces of 16 crystals), and five elements' mean surface energies within 21% of measurement; compounds' are untested."}, "notes": ["The surface stress is rough: in our test on one face of a metal, it went from 0.8 to 1.9 N/m with the mesh and the thickness.", "The cut breaks 30.5 Y–Y (3.41 to 3.42 Å), 24.4 Y–N (2.42 to 2.53 Å) and 6.1 Y–Hf (3.41 Å) bonds per nm², for the two new faces together.", "The slab is bare and stoichiometric. A learned potential (PET-OMat) chose its cut and starting positions, from which r²SCAN relaxed it. A reconstruction may have been missed, and no other thickness was tried.", "The values leave out spin–orbit coupling."], "caution": "Some of these results are doubtful; see the notes after them.", "structure": {"cell": {"a": 5.904, "b": 10.227, "c": 5.9, "beta": 109.48}, "sites": [["Y", "2a", 0, 0, 0], ["Y", "4g", 0, 0.334, 0], ["Y", "4h", 0, 0.1666, 0.5], ["Hf", "2d", 0, 0.5, 0.5], ["N", "4i", 0.2632, 0, 0.7404], ["N", "8j", 0.2385, 0.3416, 0.7401]], "relaxed_in": "r²SCAN", "starting_structure": "a calculated one from the Alexandria database", "slab": {"atoms": 24, "thickness_A": 10.2, "surface_cell": {"a": 5.9, "b": 5.9, "gamma": 70.5}}}, "values": {"surface_energy_J_per_m2": 2.16, "work_function_eV": 2.83, "tensile_surface_stress_averaged_over_directions_N_per_m": 0.7, "outer_atoms_move_out_from_slab_middle_A": {"N": -0.21, "Y": -0.05}}, "ground_state": {"method": "r²SCAN", "program": "dft", "energy_above_hull_meV_per_atom": 0, "magnetic_order": "none"}, "notes_on_the_results": {"notes": ["Those differ slightly, which adds to the error of any difference between the runs, and can by itself fail a check.", "The remaining notes are on the crystal's structure and ground state.", "The ground state's Fermi level lies about 1.3 eV above a gap of about 0.4 eV, with 1 electron between them for every 12 atoms."]}, "run_times": {"this_property": ["The learned potential PET-OMat, first guess at the structure, which DFT may not use (12 atoms): 8 s on 4 vCPUs (AMD EPYC).", "The learned potential PET-OMat, screening and relaxations of candidate slabs, 3 runs (at most 112 atoms): from 29 s (1 face) to 2.9 min (17 faces) on 16 vCPUs, summing to 4.1 min.", "r²SCAN relaxation in a fixed cell, 3 runs (cell with vacuum, 5 steps): from 45 s (24 atoms, 49 k-points) to 85 s (60 atoms, 24 k-points) on 16 vCPUs (Intel Xeon), summing to 3.2 min.", "r²SCAN single point, 3 runs: from 2.4 min to 4.9 min (both of those: 12 atoms, 1,296 k-points) on 4 vCPUs (Intel Xeon 6975P-C), summing to 12 min.", "r²SCAN single point (60 atoms, 48 k-points, cell with vacuum): 5 s on one H100 GPU.", "r²SCAN single point (12 atoms, 1,300 k-points): 51 s on 16 vCPUs (Intel Xeon).", "r²SCAN single point (24 atoms, 100 k-points, cell with vacuum): 68 s on 16 vCPUs (Intel Xeon).", "Together these used 3.2 vCPU-hours and 5 s of an H100.", "These runs were for 3 cuts of its faces together."]}}